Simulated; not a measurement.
{"formula": "SrYPt2As2", "space_group": "P6_3/mmc", "property": "orbital make-up of the electronic states", "method": {"name": "r²SCAN, with Löwdin's projections of the states", "program": "our DFT code", "known_error": "In our tests on 61 crystals, our DFT code and VASP agreed within 0.05 eV on a centre and 1 point on a share nine times in ten, but another choice of orbitals often changes a share by 10 to 60% of itself, and typically moves a centre by 0.1 eV, or by 0.3 for an early metal's d and 0.7 for a metal's p."}, "notes": ["Our DFT code projects the states on free atoms' orbitals, made orthogonal by Löwdin's method, and our own script averages over energy, so counts and shares are approximate.", "A shell's centre is the mean energy of the middle 80% of its filled states, over all its element's atoms, and its marks are the means around their 10% and 90% points. Its count includes its share of the bonds, so a formally empty shell has one too.", "Energies are from the Fermi level, and states are counted down to −12 eV, or −17 for Y 4d, As 4s and As 4p. A shell may have gaps between its marks, so its centre is a mean and needn't be a level. Weight in a distant band can pull a mark far out, and the centre too.", "Densities of states are of both spins, and are converged to about 5%, except beside narrow peaks and in dips. Those at the Fermi level are averaged over about 0.1 eV, so beside a steep edge they take in its tail.", "The rest of the states lies in shells that aren't named, such as most elements' outer s, or in no orbital, as between the atoms. Most metals' empty p shells aren't projected on, so their neighbours' counts and shares take in part of that weight.", "The empty d shell of Sr is projected on for the shares, and not for the counts.", "The d shells of Sr and Y are wide enough to take in part of the neighbours' states, so their weight in the filled states and at the Fermi level can be too high.", "These states are calculated without spin–orbit coupling, which would split Pt 5d."], "values": {"filled_shells": {"Y 4d": {"electrons_per_atom": 1.9, "centre_eV": -3.02, "lower_mark_eV": null, "upper_mark_eV": -0.5}, "Pt 5d": {"electrons_per_atom": 9.1, "centre_eV": -3.32, "lower_mark_eV": -5.1, "upper_mark_eV": -1.4}, "As 4s": {"electrons_per_atom": 1.6, "centre_eV": -11.5, "lower_mark_eV": -12.1, "upper_mark_eV": -6.4}, "As 4p": {"electrons_per_atom": 4.0, "centre_eV": -3.42, "lower_mark_eV": -5.9, "upper_mark_eV": -0.6}}, "states_at_the_fermi_level_per_eV_per_atom": 0.3, "mean_states_per_eV_per_atom_in_ranges_from_the_fermi_level": {"−1.5 to 0 eV": 0.6, "−0.3 to 0 eV": 0.44, "0 to 0.3 eV": 0.21, "0 to 1.5 eV": 0.29}, "shares_at_the_fermi_level_percent": {"As 4p": 37, "Pt 5d": 31, "Y 4d": 16, "Sr 4d": 7, "As 4s": 2, "the rest": 7}, "states_at_the_fermi_level_per_eV_per_atom_of_its_element": {"Sr 4d": 0.13, "Y 4d": 0.28, "Pt 5d": 0.28, "As 4s": 0.02, "As 4p": 0.33}}, "structure": {"cell": {"a": 4.267, "c": 16.742}, "sites": [["Sr", "2b", 0, 0, 0.25], ["Y", "2a", 0, 0, 0], ["Pt", "4f", "1/3", "2/3", 0.1111], ["As", "4f", "1/3", "2/3", 0.6194]], "relaxed_in": "r²SCAN", "starting_structure": "a calculated one, made by putting other elements into a structure from the Materials Project or the Crystallography Open Database and relaxing it with the learned potential PET-OMat"}, "ground_state": {"method": "r²SCAN", "program": "our DFT code", "energy_above_hull_meV_per_atom": 0, "magnetic_order": "none"}, "notes_on_the_results": {"notes": ["Part of Y 4d lies far down, among the s bands, which pull its lower mark down to −8.3 eV, so that isn't given as a value.", "Within 1.5 eV of the Fermi level the density of states, per eV and atom and averaged over about 0.1 eV, is highest (0.91) at −0.80 eV. It stays above half of that from −1.23 to −0.18 eV. Within 1.5 eV of the Fermi level it is lowest (0.17) at +0.25 eV."]}, "run_times": {"this_property": ["Our DFT code, r²SCAN single point with density of states, 2 runs (12 atoms, 300 k-points, 1,296-point k-mesh for the density of states): 21 to 22 s each on 16 vCPUs (AMD EPYC).", "Of these, the runs added for the analysis of the shells (methods run: r²SCAN) used 5.6 vCPU-minutes.", "Of these, the runs added for the analysis of the Fermi level (methods run: r²SCAN) used 5.9 vCPU-minutes.", "A calculation may also rest on runs that weren't added for it."]}}